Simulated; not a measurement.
{"formula": "Rh2TiSn", "space_group": "I4/mmm", "property": "relaxed structure and ground state", "method": {"name": "LAK", "program": "VASP 6.6.1", "in_general": "The crystal is relaxed with density functional theory in VASP, a plane-wave PAW code, using LAK, a meta-GGA functional, with spin. DFT starts from a learned potential's guess (PET-MAD or PET-OMat) where that lies near the starting structure, and from the starting structure too where the guess goes far. A few collinear magnetic orders are tried wherever a moment survives, and the relaxation keeps the starting symmetry unless such an order lowers it. All this is at 0 K, for perfectly ordered crystals, without zero-point energy, spin–orbit coupling, a Hubbard U or long-range dispersion forces. VASP gives the energies, forces and stresses, and our own optimiser moves the atoms and the cell, with the stress corrected for the finite cutoff."}, "values": {"volume_Å3_per_atom": 16.22, "density_g_per_cm3": 9.53, "formation_energy_eV_per_atom": -0.702, "band_gap_eV": 0.0, "magnetic_order": "none"}, "structure": {"cell": {"a": 4.184, "c": 7.413}, "sites": [["Rh", "4d", 0, 0.5, 0.25], ["Ti", "2a", 0, 0, 0], ["Sn", "2b", 0, 0, 0.5]], "relaxed_in": "LAK", "starting_structure": "a calculated one from the Open Quantum Materials Database", "before_relaxation": {"space_group": "I4/mmm", "cell": {"a": 4.146, "c": 7.364}, "sites": [["Rh", "4d", 0, 0.5, 0.25], ["Ti", "2a", 0, 0, 0], ["Sn", "2b", 0, 0, 0.5]]}}, "notes_on_the_results": {"notes": ["Relaxed Rh₂TiSn: space group I4/mmm, 4 atoms in the primitive cell, 16.22 Å³ per atom, 9.53 g/cm³", "Neighbours: Rh has 4 Ti at 2.79 Å, 4 Sn at 2.79 Å and 4 Rh at 2.96 Å [cuboctahedron]. Ti has 8 Rh at 2.79 Å and 4 Sn at 2.96 Å [cuboctahedron]. Sn has 8 Rh at 2.79 Å and 4 Ti at 2.96 Å [cuboctahedron].", "Formation energy: −0.702 eV per atom, from fcc Rh (space group Fm-3m), ω-Ti (space group P6/mmm, ferrimagnetic in LAK, unlike the real metal; LAK puts this form 16 meV per atom lower than hcp Ti) and grey Sn (space group Fd-3m).", "Magnetism: no moments. No lower state came from starting with parallel spins.", "Band gap (LAK): none, so it is a metal. The density of states at the Fermi level, averaged over about 0.1 eV, is 0.31 per eV per atom."]}, "run_times": {"this_calculation": ["The learned potential PET-MAD, first guess at the structure, which DFT may not use (4 atoms): 10 s on 4 vCPUs (Intel Xeon).", "VASP, LAK single point, 3 runs (4 atoms, light settings): from 68 s (432 k-points) to 2.9 min (432 k-points, spin-polarised) on 4 vCPUs (AMD EPYC), summing to 5.2 min.", "The learned potential PET-OMat, finite-difference Hessian to precondition DFT's relaxation, 2 runs (4 atoms): 7 s each on 4 vCPUs (Intel Xeon).", "VASP, LAK relaxation (4 atoms, 7×7×7 k-mesh, 4 steps): 4.2 min on 4 vCPUs (AMD EPYC).", "VASP, LAK relaxation (4 atoms, 2,025 k-points, 4 steps): 5.1 min on 16 vCPUs (AMD EPYC).", "VASP, LAK single point with band energies (4 atoms, 800 k-points, bands at 153 k-points): 6.1 min on 4 vCPUs (AMD EPYC).", "Together these used 2.4 vCPU-hours."]}}